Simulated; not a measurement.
{"step": "Ru(C2H5)(CO)2* → Ru(C2H5)(CO)* + CO*", "face": "Ru(10-15)", "about": "Part of a network of reactions for the thermal atomic layer deposition of Ru on itself. The slab was cut from the crystal at rev-vdW-DF2's lattice (a = 2.711, c = 4.276 Å), and is 7.2 Å thick, with its lowest 50% of atoms held. It has narrow (0001) terraces, between steps of both close-packed sorts. In rev-vdW-DF2's tests of this slab with Cl, CO and an adatom, a finer k-mesh than the energies' moved an energy of adsorption by up to 0.01 eV (0.6%), a wider cell (where the site was the same) by 0.01 eV (0.6%), and more held layers by 0.13 eV (7.0%), where the percentages are of those energies' mean size.", "method": "Plane-wave PAW DFT in our DFT code. rev-vdW-DF2 made the structures and vibrations, from starts that learned potentials proposed, and r²SCAN+rVV10, optB88-vdW and RPBE are single points on those structures. optB88-vdW is close kin to rev-vdW-DF2, so their agreement shows little, and RPBE has no dispersion, so it binds large fragments too weakly. A star marks what is adsorbed. Each fragment is alone in its cell on a clean face, where a film that grows is crowded and rough. Energies are electronic, with no zero-point energy unless they say so. The slab is Ru80, with its lowest 40 atoms held, in a cell of 1.35 nm² by 25 Å, with a dipole correction. Its k-mesh is 2×2 shifted for structures and 3×3 for energies, which are extrapolated from a Gaussian smearing of 0.2 eV. Each energy had a search for lower electronic states. rev-vdW-DF2's also tested for a magnet, and the other methods have spin only where it found one. Wavenumbers are with the slab held still, so by the reduced mass the stretch of a bond to one of its atoms is too low, by up to about half where that atom is much the lighter. Reactants and products are each at their lowest found, and apart, from runs that aren't among those timed here. Atoms count as bonded within 1.22 times the sum of their covalent radii plus 0.1 Å, and hollows of different stacking aren't told apart.", "search": "The learned potential PET-MAD began 18 scans and 40 guesses with the bonds half made, and refined the lowest, which it also tried at 24 other places. Another learned potential climbed from 32 copies of the lowest tops. DFT tried 3 of the lowest paths, and a lower one may exist. Moves between sites and conformers are taken to be faster than the step. One calculator jumped between all these structures, which is the likely cause of any warning on its trajectory's energy.", "known_errors": ["Against 15 barriers of small molecules on Ru, Rh, Ir and NiAl, derived from measurements (three are those of functionals that match molecular beams, one of them RPBE), the mean absolute error was 0.41 eV (46% of the mean size) in rev-vdW-DF2, 0.50 (55%) in r²SCAN+rVV10, 0.35 (39%) in optB88-vdW and 0.16 (18%) in RPBE. On average rev-vdW-DF2 put the 7 from the gas 0.56 eV (77%) too low, the 5 splittings on the surface 0.29 eV (31%) too low and the 3 recombinations 0.28 eV (22%) too high. In rev-vdW-DF2, 29 differences between them of over 0.2 eV (0.87 on average) were 58% off, and 86% had the right sign. So rev-vdW-DF2 missed our pass mark (0.2 eV and 25%, with differences under 50% off and 85% right in sign). RPBE met it. Trends between faces are barely tested. No measured case had a halogen, a precursor or a large ligand, or was on Mo or a silicide.", "In all 26 whole reactions that were checked against tabulated enthalpies (of metal halides, carbonyls and RuO₄), all four methods put the way from the gaseous precursor to the film too far uphill, by a mean 1.6 to 1.9 eV a molecule (47% to 57% of the mean size). Their spread doesn't show this error, and how it's shared among the steps is unknown.", "A random 162 steps were searched again on PET-MAD alone, about three times as hard and from another seed. In rev-vdW-DF2 its top was over 0.1 eV lower (about 14% of a typical barrier) in 24, and that much higher in 11. Only 10 of the lower ones were converged saddles that lead to the products, and those were at most 0.5 eV lower.", "As a test of the program alone, VASP made r²SCAN+rVV10 single points on the same structures for 1099 steps of smaller fragments without spin. Its barriers differed from our DFT code's by a mean 0.004 eV (0.6% of their mean size), and by at most 0.03."], "outcome": "The top is a saddle that was converged on DFT's forces, with a negative curvature along its mode. DFT relaxations from its two sides gave the structures before and after it. Those could stop at 0.05 eV/Å, so either may be a shelf and no true minimum.", "top_above_the_reactants_eV": {"rev-vdW-DF2": 0.06, "r²SCAN+rVV10": 0.08, "optB88-vdW": 0.02, "RPBE": -0.08, "range": "0.16 eV, of values near zero (0.06 eV without RPBE)"}, "reaction_energy_eV": {"rev-vdW-DF2": -0.21, "r²SCAN+rVV10": -0.26, "optB88-vdW": -0.11, "RPBE": -0.17, "range": "0.15 eV, 80% of their mean size (0.15 eV without RPBE)", "signs": "agree"}, "rates": {"about": "By transition-state theory, at kT/h over the highest in free energy of the top and the two sides, with no tunnelling, diffusion or count of equivalent paths. Where two fragments meet, a constant is per site, and is to be multiplied by both coverages. The adsorbate's atoms vibrate harmonically on a rigid slab, with imaginary modes and those under 50 cm⁻¹ raised to that, which understates the entropy of what is loosely bound.", "°C": [200, 300, 400], "forward": {"rev-vdW-DF2_zero_point_change_to_the_top_eV": -0.01, "rev-vdW-DF2_prefactor_over_the_top_at_300_°C_per_s": "6.9e+12", "log10_rate_constant_per_s": {"rev-vdW-DF2": [12.3, 12.4, 12.5], "r²SCAN+rVV10": [12.0, 12.2, 12.3], "optB88-vdW": [12.6, 12.7, 12.7], "RPBE": [13.0, 13.1, 13.1], "range": [1.0, 0.9, 0.8], "range_without_RPBE": [0.6, 0.5, 0.4]}}, "backward": {"rev-vdW-DF2_zero_point_change_to_the_top_eV": -0.01, "rev-vdW-DF2_prefactor_over_the_top_at_300_°C_per_s": "1.4e+13", "log10_rate_constant_per_s": {"rev-vdW-DF2": [10.3, 10.9, 11.2], "r²SCAN+rVV10": [9.5, 10.2, 10.7], "optB88-vdW": [11.7, 12.0, 12.2], "RPBE": [11.5, 11.9, 12.2], "range": [2.2, 1.8, 1.5], "range_without_RPBE": [2.2, 1.8, 1.5]}}}, "in_rev-vdW-DF2": {"apart": {"Ru(C2H5)(CO)2*": "Ru to 5 Ru; C to 1 Ru (×3); O to 1 Ru", "Ru(C2H5)(CO)*": "Ru to 5 Ru; C to 2 Ru; H to 1 Ru (×2); C to 1 Ru", "CO*": "C to 3 Ru; O to 2 Ru"}, "along_the_path": {"before": {"eV_against_the_top_on_the_structures_mesh": -0.04, "parting_Ru1–C9_Å": 2.01, "bonded": "Ru to 5 Ru; C to 1 Ru (×3); O to 1 Ru"}, "top": {"eV_against_the_top_on_the_structures_mesh": 0.0, "parting_Ru1–C9_Å": 2.14, "bonded": "Ru to 5 Ru; C to 1 Ru (×3)"}, "after": {"eV_against_the_top_on_the_structures_mesh": -0.24, "parting_Ru1–C9_Å": 3.32, "bonded": "Ru to 5 Ru; C to 1 Ru (×2); C to 2 Ru"}}, "at_the_top": {"bonds_to_the_slab_Å": {"Ru1–Ru(s)": [2.56, 2.64, 2.64, 2.65, 2.8], "C2–Ru(s)": [2.13], "C9–Ru(s)": [1.96], "C11–Ru(s)": [2.04]}, "own_bonds_Å": {"Ru1–C2": 2.49, "Ru1–H4": 2.01, "C2–H4": 1.15, "C2–C5": 1.52, "Ru1–C9": 2.14, "C9–O10": 1.18, "Ru1–C11": 2.02, "C11–O12": 1.2}, "bader_charge_e": -0.73, "bader_charges_e": {"Ru1": 0.33, "C2": -0.23, "C5": -0.03, "C9": 0.69, "O10": -1.08, "C11": 0.64, "O12": -1.11}, "work_function_eV": {"clean": 4.87, "with_it": 4.93}, "d_band_centre_of_the_bonded_atoms_when_clean_eV": -1.45, "largest_move_of_a_slab_atom_Å": 0.12, "wavenumbers_cm-1": "40i 44 84 90 106 123 136 175 187 199 222 251 328 331 348 377 391 399 429 543 854 914 979 1137 1178 1295 1338 1379 1477 1678 1770 2482 2534 2902 2933 2958", "structure_Å": "Ru1 0.00 0.00 0.69; C2 1.34 1.71 1.92; H3 2.22 1.40 2.51; H4 0.50 1.05 2.34; C5 0.94 3.15 2.16; H6 0.02 3.44 1.62; H7 1.79 3.87 1.92; H8 0.76 3.39 3.23; C9 1.18 -1.62 1.44; O10 0.83 -2.12 2.46; C11 -1.92 0.20 1.29; O12 -2.61 0.51 2.22; Ru(s) -0.16 1.26 -1.53; Ru(s) 0.11 -1.50 -1.48; Ru(s) -2.24 -0.37 -0.65; Ru(s) 2.04 1.50 -0.08; Ru(s) 2.37 -1.28 -0.08"}}, "notes": ["In RPBE the top lies below the reactants or the products, so the barrier is only the rise to the higher of those."], "run_times": ["a search for a fragment's poses with the learned potential PET-MAD (92 atoms): 895 s on 16 vCPUs (AMD EPYC).", "a search for a step's saddles with the learned potential PET-MAD (92 atoms): 1,333 s on 16 vCPUs (Intel Xeon).", "rev-vdW-DF2 search for a saddle and its ends in our DFT code, with the learned potential PET-MAD choosing the steps, 2 runs (92 atoms): 383 to 2,129 s each on 16 vCPUs (AMD EPYC, Intel Xeon).", "rev-vdW-DF2 relaxation of a slab in our DFT code (80 atoms): 45 s on 16 vCPUs (AMD EPYC).", "rev-vdW-DF2 single point on a slab in our DFT code, with a search for lower electronic states, 3 runs (80 to 92 atoms): 31 to 475 s each on 16 vCPUs (AMD EPYC).", "r²SCAN+rVV10 single point on a slab in our DFT code, with a search for lower electronic states, 2 runs (80 to 92 atoms): 170 to 227 s each on 16 vCPUs (AMD EPYC).", "optB88-vdW single point on a slab in our DFT code, with a search for lower electronic states, 2 runs (80 to 92 atoms): 45 to 87 s each on 16 vCPUs (AMD EPYC).", "RPBE single point on a slab in our DFT code, with a search for lower electronic states, 2 runs (80 to 92 atoms): 39 to 125 s each on 16 vCPUs (AMD EPYC, Intel Xeon).", "searches for saddles and their ends with a learned potential, and not DFT (92 atoms): 49 s on one shared H100.", "rev-vdW-DF2 force constants of an adsorbate by finite differences in our DFT code, 2 runs (92 atoms): 649 to 774 s each on 16 vCPUs (AMD EPYC)."]}